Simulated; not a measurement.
{"formula": "Y2Ni2In3", "space_group": "C2/m", "property": "electric field gradients and quadrupole couplings", "method": {"name": "r²SCAN", "program": "our DFT code", "known_error": "In our tests on 74 crystals, 83 quadrupole couplings of various elements lay typically 10% from the measured ones, and within 25% four times in five, though small ones can be far off."}, "notes": ["The gradients are for atoms at rest. Vzz is the tensor's principal value of largest size. A coupling is the size of eQVzz/h, for the isotope's tabulated quadrupole moment Q (Stone, IAEA, INDC(NDS)-0833, 2021). A site's number counts its element's sites in the structure's order.", "Spin–orbit coupling is left out, which can move the gradients at and beside In. In our tests it moved some heavy elements' by next to nothing, and Bi's in Bi₂Se₃ by over half.", "The gradient at Ni is less sure than the known error says. In our repeats of gradients over 0.3 × 10²¹ V/m² that passed our other checks, our DFT code's and VASP's sizes differed by over a quarter at 17 of 48 sites of Ni and 12 of 44 of Ir, against 4% of all others."], "caution": "Some of these results are doubtful; see the notes after them.", "structure": {"cell": {"a": 10.252, "b": 4.245, "c": 7.266, "beta": 114.4}, "sites": [["Y", "4i", 0.3536, 0, 0.2065], ["Ni", "4i", 0.3579, 0, 0.7976], ["In", "2a", 0, 0, 0], ["In", "4i", 0.1319, 0, 0.448]], "relaxed_in": "r²SCAN", "starting_structure": "a calculated one from the Alexandria database"}, "values": {"sites": {"Y": {"Vzz_1e21_V_per_m2": -3.31, "asymmetry": 0.99}, "Ni": {"Vzz_1e21_V_per_m2": 2.02, "asymmetry": 0.16, "isotope": "61Ni", "quadrupole_coupling_size_MHz": 7.91, "highest_NQR_line_MHz": 3.97}, "In1": {"Vzz_1e21_V_per_m2": 11.1, "asymmetry": 0.7, "Vzz_axis": "at 65° to its shortest bond (to Ni)", "isotope": "115In", "quadrupole_coupling_size_MHz": 208, "highest_NQR_line_MHz": 33.2}, "In2": {"Vzz_1e21_V_per_m2": 7.84, "asymmetry": 0.64, "Vzz_axis": "along a", "isotope": "115In", "quadrupole_coupling_size_MHz": 146, "highest_NQR_line_MHz": 23.6}}}, "ground_state": {"method": "r²SCAN", "program": "our DFT code", "energy_above_hull_meV_per_atom": 64, "magnetic_order": "none"}, "notes_on_the_results": {"notes": ["By Löwdin's projections, In1's p orbital along the axis of Vzz holds 0.74 electrons, and the two across it 0.95 each on average; In2's p orbital along the axis of Vzz holds 0.72 electrons, and the two across it 0.83 each on average. These counts move charge from anions to cations, so they compare only between sites with like neighbours, and to about 0.03 electron. In our tests such counts followed large changes of a gradient, but not always those of about 10%.", "At Y and Ni, a coarser mesh of k-points may change the gradient by up to a quarter, or by 0.04 × 10²¹ V/m² where it is small.", "Where the asymmetry is near 1, Vzz's sign and axis say little."]}, "run_times": {"this_property": ["Our DFT code, r²SCAN single point with electric field gradients, 2 runs (7 atoms): 18 s (1,323 k-points) and 30 s (2,800 k-points) on 16 vCPUs (AMD EPYC).", "Our DFT code, r²SCAN single point (7 atoms, 672 k-points): 14 s on 16 vCPUs (AMD EPYC).", "Together these used 17 vCPU-minutes."]}}